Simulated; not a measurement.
{"formula": "Ca2ZnSi2O7", "space_group": "P-42_1m", "property": "vacancy", "of": {"defect": "O vacancy", "site": ["O", "8f", 0.0823, 0.1852, 0.7796], "charge": 0}, "method": {"name": "r²SCAN supercell, relaxed in a fixed cell", "program": "dft", "known_error": "In 25 pure metals the vacancy's energy was 0.3 eV from the measured one on average and up to 1.1 eV off, and O's in twelve oxides 0.8 eV and up to 1.9; no alloy or metallic compound was checked, and of magnetic compounds only two oxides, whose O vacancies were 0.3 and 0.9 eV too high."}, "notes": ["It is in a supercell of 96 atoms that repeats every 11.0 Å.", "In the compound the chemical potential of O is at most its element's, and wherever it is lower, the vacancy costs less by as much.", "Only the neutral defect was calculated, though in a crystal with a gap a charged one may cost less.", "An element's sites are numbered in the order in which the structure lists them.", "The remaining notes are on the crystal's structure and ground state.", "The gap in r²SCAN is typically 20 to 30% too narrow, by our tests."], "values": {"formation_energy_with_its_atom_put_in_its_element_eV": 5.03, "the_same_with_no_atom_moved_eV": 5.98, "element_as": "O₂ molecules", "change_of_net_moment_muB": 0.0}, "structure": {"cell": {"a": 7.81, "c": 4.992}, "sites": [["Ca", "4e", 0.1681, 0.6681, 0.4967], ["Zn", "2a", 0, 0, 0], ["Si", "4e", 0.359, 0.859, 0.066], ["O", "2c", 0, 0.5, 0.8167], ["O", "4e", 0.3584, 0.8584, 0.746], ["O", "8f", 0.0823, 0.1852, 0.7796]], "relaxed_in": "r²SCAN", "starting_structure": "a measured one from the Crystallography Open Database"}, "ground_state": {"method": "r²SCAN", "program": "dft", "energy_above_hull_meV_per_atom": 8, "magnetic_order": "none"}, "notes_on_the_results": {"notes": ["Of the sites that DFT relaxed, the cheapest is O3.", "Relaxing moves the nearest atoms: 1 Si by 0.13 Å inwards; 1 Zn by 0.45 Å inwards. The distances that shorten by 0.4 Å or more, to under 3.6 Å, are 1 Si–Zn from 3.03 to 2.41 Å and 1 O–Zn from 4.01 to 3.43 Å.", "The crystal's gap in r²SCAN is 4.73 eV, and the vacancy leaves 2.0 electrons in it, about 1.1 eV above the valence band.", "A learned potential (PET-OMat) gave DFT its first guesses, and found no other low minimum by pushing the atoms around this vacancy. From the undistorted crystal, DFT reached the same energy. Also relaxed: O1, 0.55 eV higher (its largest move is Si's 0.32 Å, its shortest new contact is Si–Si at 2.47 Å and its highest filled level lies about 0.6 eV above the valence band); O2, 0.71 eV higher (its largest move is Ca's 0.17 Å and its highest filled level lies about 1.8 eV above the valence band)."]}, "run_times": {"this_property": ["The learned potential PET-OMat, relaxations of a supercell with a vacancy (95 atoms, 3 defect positions): 4.5 min on 16 vCPUs (AMD EPYC).", "r²SCAN relaxation in a fixed cell, 6 runs (9 k-points): from 31 s (95 atoms, 7 steps) to 81 s (96 atoms, 6 steps) on 16 vCPUs, summing to 5.3 min.", "r²SCAN single point, 14 runs (95 atoms): from 17 s (9 k-points) to 98 s (9 k-points, spin-polarised) on 16 vCPUs, summing to 12 min.", "r²SCAN single point, 2 runs (24 atoms): 9 s (36 k-points) and 12 s (64 k-points) on 4 vCPUs (AMD EPYC).", "Together these used 5.9 vCPU-hours.", "Its runs, timed or not, include those on the perfect crystal, but not any shared ones behind its element's energy."]}}